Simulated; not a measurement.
{"formula": "Sc4ZrRh5", "space_group": "P4/mmm", "property": "orbital make-up of the electronic states", "method": {"name": "r²SCAN, with Löwdin's projections of the states", "program": "our DFT code", "known_error": "In our tests on 61 crystals, our DFT code and VASP agreed within 0.05 eV on a centre and 1 point on a share nine times in ten, but another choice of orbitals often changes a share by 10 to 60% of itself, and typically moves a centre by 0.1 eV, or by 0.3 for an early metal's d and 0.7 for a metal's p."}, "notes": ["Our DFT code projects the states on free atoms' orbitals, made orthogonal by Löwdin's method, and our own script averages over energy, so counts and shares are approximate.", "A shell's centre is the mean energy of the middle 80% of its filled states, over all its element's atoms, and its marks are the means around their 10% and 90% points. Its count includes its share of the bonds, so a formally empty shell has one too.", "Energies are from the Fermi level, and states are counted down to −12 eV, or −17 for Sc 3d and Zr 4d. A shell may have gaps between its marks, so its centre is a mean and needn't be a level. Weight in a distant band can pull a mark far out, and the centre too.", "Densities of states are of both spins, and are converged to about 5%, except beside narrow peaks and in dips. Those at the Fermi level are averaged over about 0.1 eV, so beside a steep edge they take in its tail.", "The rest of the states lies in shells that aren't named, such as most elements' outer s, or in no orbital, as between the atoms. Most metals' empty p shells aren't projected on, so their neighbours' counts and shares take in part of that weight.", "The d shell of Sc is wide enough to take in part of the neighbours' states, so its weight in the filled states and at the Fermi level can be too high."], "structure": {"cell": {"a": 3.221, "c": 16.212}, "sites": [["Sc", "2g", 0, 0, 0.2036], ["Sc", "2g", 0, 0, 0.4011], ["Zr", "1a", 0, 0, 0], ["Rh", "1d", 0.5, 0.5, 0.5], ["Rh", "2h", 0.5, 0.5, 0.1002], ["Rh", "2h", 0.5, 0.5, 0.3009]], "relaxed_in": "r²SCAN", "starting_structure": "a calculated one from the Alexandria database"}, "values": {"filled_shells": {"Sc 3d": {"electrons_per_atom": 1.8, "centre_eV": -2.8, "lower_mark_eV": -4.3, "upper_mark_eV": -0.8}, "Zr 4d": {"electrons_per_atom": 2.9, "centre_eV": -3.29, "lower_mark_eV": -4.8, "upper_mark_eV": -0.8}, "Rh 4d": {"electrons_per_atom": 8.4, "centre_eV": -3.1, "lower_mark_eV": -4.3, "upper_mark_eV": -1.9}}, "states_at_the_fermi_level_per_eV_per_atom": 0.51, "mean_states_per_eV_per_atom_in_ranges_from_the_fermi_level": {"−1.5 to 0 eV": 0.37, "−0.3 to 0 eV": 0.38, "0 to 0.3 eV": 0.69, "0 to 1.5 eV": 0.96}, "shares_at_the_fermi_level_percent": {"Rh 4d": 40, "Sc 3d": 25, "Zr 4d": 18, "the rest": 16}, "states_at_the_fermi_level_per_eV_per_atom_of_its_element": {"Sc 3d": 0.32, "Zr 4d": 0.92, "Rh 4d": 0.41}}, "ground_state": {"method": "r²SCAN", "program": "our DFT code", "energy_above_hull_meV_per_atom": 16, "magnetic_order": "none"}, "notes_on_the_results": {"notes": ["Within 1.5 eV of the Fermi level the density of states, per eV and atom and averaged over about 0.1 eV, is highest (1.47) at the upper end of that range. Within 1.5 eV of the Fermi level it is lowest (0.24) at −0.45 eV."]}, "run_times": {"this_property": ["Our DFT code, r²SCAN single point with density of states (10 atoms, 363 k-points, 1,600-point k-mesh for the density of states): 19 s on 16 vCPUs (AMD EPYC)."]}}